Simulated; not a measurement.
{"formula": "NiCl2", "space_group": "R-3m", "property": "barrier to an ion's migration", "of": {"ion": "Ni", "charge": 2, "mechanism": "vacancy", "path": "the easiest that leads in all three directions"}, "method": {"name": "r²SCAN+U+rVV10 (U = 2.4 eV on Ni) in a supercell, on paths from nudged elastic bands in the learned potential PET-OMat", "program": "The DFT code, with UPET 0.3.1 and ASE 3.30 for the paths", "known_error": ""}, "notes": ["The barrier is the least energy, above the lowest form of one isolated vacancy, at which the hops that were found join into one network in three directions. The energy to make the vacancy, its binding to other defects, and zero-point motion are left out.", "The potential's own figures come from structures that the learned potential PET-OMat relaxed and DFT didn't. The potential was trained on PBE, and has no notion of charge.", "The search follows a limited number of forms and hops, and can miss a lower path.", "Fixed settings of the search for hops, unless a run says otherwise: BFGS relaxes the defect's forms to 0.015 eV/Å or for 150 steps, whichever comes first. Each hop is first relaxed halfway along, in up to 5 of the roomiest ways past the atoms in between. Only hops that may bear on a barrier, and a few more, get a band, by one of those ways. Another way gets one only if its middle lies below that band's top, so a lower way can be missed. A band starts with 5 to 9 images between its ends, and has springs of 1 eV/Å² and the improved tangent. FIRE moves it to 0.3 eV/Å or for 25 steps, and then, with its top image climbing and looser limits for the others, to 0.04 eV/Å or for 80 steps. A band that passes a resting place is split there. A top image that hasn't settled is then moved on its own, by BFGS. A hop is given up if its ends relax to other places, if over 0.12 eV/Å is left on its top image, or if an atom jumps over 2.2 Å between images. In a larger cell BFGS relaxes each form and saddle to 0.01 eV/Å or for 110 steps, with a saddle kept from moving along its unstable mode, or along its band if none is found. It counts as lost there if its fastest atom's distance to one of its 4 nearest neighbours changes by over 0.3 Å. Any band still running 120 minutes into the search is stopped, and so is any relaxation at 180 minutes.", "Fixed settings of the denser bands in PET-OMat: up to 12 hops that still have no saddle, and may decide the easiest path or the barrier that was asked for, get such bands from two starts, and keep the lower. Those have 7 to 35 images between their ends, whatever number the run has set, and springs of 5 eV/Å². FIRE moves them whole for up to 250 steps, and only then do their top images climb, by BFGS. They are given up 220 minutes into the search, and in this potential the search's other two limits on time are 180 minutes longer than usual.", "Fixed settings of DFT's correction of a hop: it takes up to 10 quasi-Newton steps, which start from the potential's force constants and move no atom over 0.2 Å. They end once the next is predicted to change the energy by under 0.02 eV, or 0.06 after the last that is allowed, and that change is added. A saddle whose first forces reach 0.15 eV/Å (rms) is also tested by a step off it, if any step is left.", "The remaining notes are on the crystal's structure and ground state.", "In our tests on five chlorides and bromides, the gap in r²SCAN with a U was up to 1.5 eV too narrow.", "r²SCAN+U+rVV10 can choose the wrong magnetic order, or give one to a crystal that really has none."], "caution": "Some of these results are doubtful; see the notes after them.", "structure": {"cell": {"a": 3.467, "c": 17.229}, "sites": [["Ni", "3a", 0, 0, 0], ["Cl", "6c", 0, 0, 0.2562]], "relaxed_in": "r²SCAN+U+rVV10 (U = 2.4 eV on Ni)", "starting_structure": "a measured one from the Crystallography Open Database"}, "values": {"barrier_in_all_three_directions_eV": 1.68, "hops_calculated_in_DFT": [{"between": "two Ni sites", "length_Å": 6.08, "direction": "along ⟨−1 1 1⟩", "saddle_above_the_lowest_form_eV": 1.68}], "neighbours_of_the_moving_ion": {"at_the_limiting_saddle": "4 Cl at 2.25 to 2.45 Å", "nearest_other_atom_there": "Cl at 2.82 Å", "nearest_Cl_there_had_they_not_moved": "1.78 to 2.88 Å", "nearest_Cl_when_it_is_on_its_lattice_site": "6 at 2.40 Å"}, "by_the_learned_potential_alone": {"barrier_in_all_three_directions_without_size_correction_eV": 1.51, "energies_along_the_limiting_hop_without_size_correction_eV": [0.0, 0.07, 0.52, 1.09, 1.11, 0.95, 0.93, 0.93, 0.96, 1.0, 1.05, 1.11, 1.19, 1.28, 1.37, 1.44, 1.5, 1.51, 1.48, 1.51, 1.51, 1.47, 1.4, 1.31, 1.23, 1.15, 1.08, 1.02, 0.98, 0.94, 0.93, 0.95, 1.09, 1.17, 0.6, 0.09, 0.0], "limiting_hop_bows_by_Å": 0.8}}, "ground_state": {"method": "r²SCAN+U+rVV10", "program": "dft", "energy_above_hull_meV_per_atom": 0, "magnetic_order": "antiferromagnetic"}, "notes_on_the_results": {"notes": ["The supercell has 96 atoms and repeats every 13.9 Å, with the crystal's lattice held. The vacancy is made by removing Ni²⁺, against a uniform background charge, so no polaron goes with it.", "The search tries no hop longer than 6.3 Å, and the 1.68 eV hop is nearly that long, so it may have missed a lower path.", "The barrier isn't corrected for the strain between the defect and its periodic copies, which is often worth 0.1 eV. The potential's correction, from a cell of 288 atoms (14.0 Å), wasn't applied, since not every form and saddle could be followed into that cell. By a sum over point charges, the charge's interaction with its copies makes the barrier too high by about 1.2 eV divided by the static permittivity, which wasn't calculated.", "In the potential, and before any correction for the cell's size, the limiting hop has a resting place on the way, 0.58 eV below the saddle.", "The supercell's net moment is 2.0 μB with the vacancy at rest, and 2.0 at the saddle, where the moving Ni has 1.7. Each was started from one pattern of spins, and other states of the spins or orbitals, which weren't searched, could shift the barrier. Hops that differ only in the spins of their two sites count as one, so another of them may be lower.", "On the potential's vacancy and saddle, r²SCAN+U+rVV10 found forces of 0.08 eV/Å (rms). Relaxing them in r²SCAN+U+rVV10 moved atoms by up to 0.13 Å. That took 1 step for the vacancy and 3 steps for the saddle.", "Of 2 candidate hops, the potential has a finished band for each. With no correction for the cell's size, it has the limiting hop's top at 1.51 eV. The lowest hop that this calculation left to the potential is one of 3.47 Å along a, with its top at 1.03 eV.", "The easiest path, which crosses the crystal in the ab plane, takes 0.98 eV with a size correction, by a calculation that rests partly on structures which only the potential relaxed.", "For such a defect a potential can be much farther from DFT than for a simple ion in a salt. To the potential this lattice is squeezed, with a mean pressure of 1.2 GPa, which can shift its own values. PET-OMat takes no spins as input, and learned mostly from parallel ones.", "In the supercell the potential has 1.03 eV for the saddle that limits its own easiest path, and on the same structures, with no atom moved, a second potential, MACE-MPA-0, has 1.14 eV."]}, "run_times": {"this_property": ["The learned potential PET-OMat, relaxations and nudged elastic bands for a vacancy's hops, then single points of the smaller cell in MACE-MPA-0 (95 atoms, at least 2 paths, minima and saddles relaxed again with 287 atoms): 58 min on 16 vCPUs (AMD EPYC).", "The learned potential PET-OMat, finite-difference Hessian to precondition DFT's steps, 2 runs (95 atoms): 65 to 79 s each on 4 vCPUs (AMD EPYC).", "r²SCAN+U+rVV10 single point, 6 runs (95 atoms, 1 k-point, spin-polarised, charged cell): 37 to 44 s each on 16 vCPUs (AMD EPYC), summing to 3.9 min.", "Together these used 17 vCPU-hours."]}}